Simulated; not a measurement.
{"material": "amorphous Al₅₃B₂₉Si₁₈ oxide", "family": "silicate glasses and oxynitrides", "design": {"base": "Al", "second": "Si", "second_percent": 18, "third": "B", "third_percent": 29, "fourth": null, "fourth_percent": 0, "nitrogen": 0}, "nominal_atomic_percent": {"Al": 20.46, "B": 11.2, "O": 61.39, "Si": 6.95}, "method": "One cell of this glass, which learned potentials quenched from the melt and DFT then relaxed. One cell's values scatter about the glass's. Springs kept the hot anions from pairing. So fast a quench leaves more disorder than a real glass has, and the composition may really crystallise or unmix. VASP then calculated the cells in r²SCAN+rVV10 at one k-point, without spin. A cell counts as relaxed if no force is over 0.15 eV/Å. A learned potential proposes how the ions follow a strain or a field, and directions in which it slides are pinned. That can leave one cell's modulus a fifth too high. The moduli are Voigt's averages, an upper bound. Neighbours are counted within 1.32 times the cation's usual distance to its three nearest anions, and their means are over the cations. The mean bond length averages each kind of bond's median. The formation energy is from the elements' crystals and molecules, whose runs had their own cutoff and k-meshes, with no correction. The electrons' responses are plain r²SCAN's. The spectrum is of independent electrons on a finer mesh, with the empty bands raised by HSE06's shift. Tauc's line is fitted where α is 30,000 to 200,000 per cm, and no gap is given where it ends well below the cells' lowest transitions. The index is at 633 nm, from ε∞ in a finite field, with that spectrum's dispersion.", "check_against_measurements": {"summary": "Against measurements on dense films and bulk glasses of oxides and oxynitrides, this method's mean error, and its root-mean-square error in a change, were: density 1% low and 5% (45 cases); Young's modulus 18% low and 21% (29 cases); index 1% high and 3% (34 cases); dielectric constant κ 3% low and 37% (76 cases); Tauc gap 13% low and 23% (31 cases, and 1 with no value). Over amorphous materials of all sorts, they were 1% high and 2% for 50 bond lengths, and 1% high and 13% for 53 coordination numbers. No formation energy or thermal conductivity was compared.", "properties": {"density": {"bar": "met", "least_change_taken_as_resolved": "12%"}, "Young's modulus": {"bar": "missed, with an error in a change of 21% (23% among films), against a bar of 11% and 64% for predicting no change", "least_change_taken_as_resolved": "26%"}, "refractive index": {"bar": "missed, with an error in a change of 4.1% among films, against a bar of 3.5% and 19% for predicting no change", "least_change_taken_as_resolved": "7%"}, "dielectric constant κ": {"bar": "missed, with an error in a change of 37% (45% among films), against a bar of 15% and 90% for predicting no change", "least_change_taken_as_resolved": "45%"}, "Tauc gap": {"bar": "missed, with an error in a change of 23%, against a bar of 9% and 39% for predicting no change", "least_change_taken_as_resolved": "26%"}, "mean bond length": {"bar": "missed, with an error in a change of 2.7% among films, against a bar of 2% and 22% for predicting no change", "least_change_taken_as_resolved": "4%"}, "mean coordination number": {"bar": "missed, with an error in a change of 13% (15% among films), against a bar of 10% and 69% for predicting no change", "least_change_taken_as_resolved": "17%"}}}, "atoms_in_the_cell": {"Al": 21, "B": 11, "O": 62, "Si": 7}, "density_g_per_cm3": 2.824, "youngs_modulus_gpa": 113.37, "mean_coordination": 4.0, "mean_bond_length_angstrom": 1.681, "formation_energy_ev_per_atom": -2.944, "bulk_modulus_gpa": 86.227, "shear_modulus_gpa": 44.255, "failures": [], "structure_from_the_learned_potential": {"cubic_cell_side_angstrom": 10.328, "positions_angstrom": {"Al": [[4.774, 2.006, 0.614], [8.805, 1.106, 8.127], [4.068, 9.364, 2.034], [10.172, 2.526, 5.089], [6.179, 4.4, 0.485], [5.407, 6.187, 8.555], [0.202, 1.906, 1.901], [3.439, 9.224, 7.481], [4.122, 8.375, 4.709], [8.15, 3.433, 6.73], [4.95, 1.043, 4.354], [1.958, 3.371, 9.795], [5.53, 3.534, 3.393], [2.22, 3.969, 6.973], [8.334, 9.467, 2.28], [2.336, 3.044, 4.073], [9.818, 5.297, 8.422], [1.182, 6.731, 7.007], [9.162, 8.477, 7.308], [6.674, 8.813, 8.381], [6.458, 7.639, 0.605]], "B": [[1.624, 1.184, 8.13], [6.241, 0.111, 0.69], [7.615, 2.398, 3.785], [2.678, 4.809, 1.978], [4.198, 3.692, 8.76], [0.614, 0.431, 9.971], [2.986, 5.704, 4.457], [7.604, 2.177, 10.19], [2.865, 7.198, 9.194], [10.129, 9.815, 3.464], [9.785, 4.296, 0.55]], "O": [[1.708, 2.534, 8.135], [6.588, 3.331, 5.808], [8.743, 1.825, 4.121], [5.105, 7.905, 1.996], [5.223, 1.026, 6.037], [7.575, 3.488, 0.124], [1.118, 1.474, 0.401], [2.841, 9.078, 5.772], [6.377, 1.441, 0.011], [1.032, 7.292, 5.367], [9.866, 0.214, 2.269], [0.251, 4.198, 9.73], [5.258, 3.359, 1.609], [2.138, 3.856, 1.239], [3.43, 6.923, 3.924], [1.828, 7.178, 10.086], [7.463, 3.801, 3.408], [0.37, 0.684, 8.61], [3.733, 2.69, 9.781], [4.007, 2.524, 3.91], [2.519, 7.625, 7.879], [0.293, 7.527, 1.786], [10.014, 7.087, 8.003], [2.454, 4.759, 3.419], [8.095, 7.838, 1.489], [6.967, 0.004, 1.866], [8.35, 4.659, 7.893], [1.015, 9.793, 4.07], [4.136, 7.007, 9.48], [8.716, 1.507, 9.871], [0.912, 2.236, 3.466], [5.096, 9.036, 7.704], [2.622, 0.316, 7.997], [5.312, 4.539, 9.281], [5.749, 7.977, 4.943], [0.862, 5.06, 7.3], [7.552, 7.897, 6.822], [9.395, 2.077, 6.698], [2.48, 8.982, 1.617], [9.755, 3.43, 1.552], [9.276, 4.132, 5.218], [6.355, 1.852, 3.602], [9.065, 9.057, 3.815], [5.532, 6.177, 6.857], [3.007, 4.505, 8.575], [0.477, 9.457, 0.006], [1.584, 2.949, 5.637], [9.191, 5.596, 0.549], [2.929, 5.243, 5.703], [9.158, 5.863, 3.122], [6.739, 7.136, 9.247], [7.133, 2.004, 7.781], [6.331, 9.302, 10.189], [5.176, 5.237, 3.556], [0.135, 9.375, 6.518], [4.544, 3.044, 7.523], [4.698, 0.343, 1.095], [4.259, 9.875, 3.712], [3.515, 5.776, 1.543], [8.26, 9.731, 8.188], [6.129, 5.95, 1.288], [7.469, 5.996, 5.028]], "Si": [[1.314, 8.303, 0.799], [1.183, 8.886, 5.411], [6.546, 6.979, 5.914], [8.36, 4.988, 4.201], [9.257, 6.672, 1.755], [5.82, 2.299, 6.832], [4.813, 6.29, 2.39]]}}, "structure_relaxed_by_dft": {"cubic_cell_side_angstrom": 10.329, "positions_angstrom": {"Al": [[4.77, 2.011, 0.614], [8.815, 1.099, 8.128], [4.071, 9.364, 2.029], [10.175, 2.516, 5.09], [6.191, 4.404, 0.483], [5.411, 6.191, 8.561], [0.197, 1.901, 1.9], [3.44, 9.229, 7.48], [4.125, 8.385, 4.714], [8.149, 3.425, 6.737], [4.945, 1.045, 4.349], [1.955, 3.387, 9.796], [5.537, 3.538, 3.392], [2.213, 3.972, 6.975], [8.335, 9.476, 2.285], [2.333, 3.047, 4.074], [9.814, 5.3, 8.415], [1.187, 6.728, 7.01], [9.164, 8.481, 7.305], [6.676, 8.817, 8.387], [6.472, 7.647, 0.608]], "B": [[1.622, 1.189, 8.126], [6.245, 0.116, 0.689], [7.621, 2.386, 3.776], [2.675, 4.823, 1.982], [4.195, 3.702, 8.764], [0.617, 0.421, 9.981], [2.975, 5.714, 4.471], [7.613, 2.18, 10.193], [2.869, 7.186, 9.197], [10.132, 9.817, 3.467], [9.776, 4.293, 0.55]], "O": [[1.705, 2.54, 8.141], [6.588, 3.337, 5.812], [8.751, 1.816, 4.123], [5.117, 7.908, 1.987], [5.215, 1.031, 6.034], [7.585, 3.493, 0.124], [1.122, 1.466, 0.409], [2.843, 9.085, 5.774], [6.378, 1.452, 0.011], [1.026, 7.294, 5.372], [9.861, 0.219, 2.27], [0.242, 4.202, 9.728], [5.264, 3.366, 1.606], [2.133, 3.877, 1.229], [3.42, 6.936, 3.949], [1.822, 7.162, 10.081], [7.467, 3.798, 3.409], [0.369, 0.68, 8.617], [3.726, 2.693, 9.784], [4.005, 2.529, 3.902], [2.526, 7.626, 7.879], [0.301, 7.515, 1.792], [10.014, 7.089, 7.998], [2.453, 4.763, 3.429], [8.098, 7.844, 1.496], [6.969, 0.012, 1.868], [8.344, 4.662, 7.889], [1.025, 9.793, 4.064], [4.143, 7.0, 9.489], [8.721, 1.502, 9.871], [0.915, 2.238, 3.459], [5.098, 9.045, 7.714], [2.617, 0.317, 7.987], [5.314, 4.547, 9.29], [5.754, 7.981, 4.941], [0.855, 5.058, 7.304], [7.555, 7.897, 6.828], [9.401, 2.073, 6.704], [2.493, 8.963, 1.602], [9.749, 3.418, 1.55], [9.278, 4.121, 5.219], [6.352, 1.85, 3.607], [9.068, 9.054, 3.818], [5.537, 6.175, 6.863], [3.0, 4.518, 8.577], [0.478, 9.448, 0.014], [1.583, 2.939, 5.642], [9.184, 5.6, 0.552], [2.922, 5.246, 5.717], [9.159, 5.864, 3.128], [6.742, 7.141, 9.25], [7.137, 1.998, 7.779], [6.335, 9.306, 10.189], [5.188, 5.243, 3.557], [0.129, 9.385, 6.511], [4.544, 3.052, 7.526], [4.694, 0.348, 1.094], [4.263, 9.876, 3.705], [3.517, 5.792, 1.555], [8.263, 9.73, 8.193], [6.145, 5.953, 1.286], [7.472, 5.998, 5.028]], "Si": [[1.315, 8.288, 0.797], [1.187, 8.891, 5.412], [6.549, 6.981, 5.916], [8.361, 4.987, 4.207], [9.258, 6.674, 1.761], [5.818, 2.301, 6.835], [4.834, 6.29, 2.382]]}}, "run_times": ["melt and quench on the learned potential PET-MAD-S 1.6 (with VASP's single points, to correct its pressure), 6 runs (101 atoms): 5,137 to 7,074 s each on 4 vCPUs (AMD EPYC).", "r²SCAN+rVV10 relaxation in VASP, 6 runs (101 atoms): 211 to 580 s each on 16 vCPUs (AMD EPYC, Intel Xeon).", "r²SCAN response to a field in VASP, 4 runs (101 atoms): 493 to 1,556 s each on 16 vCPUs (AMD EPYC, Intel Xeon).", "r²SCAN+rVV10 force constants in VASP, 4 runs (101 atoms): 540 to 935 s each on 16 vCPUs (AMD EPYC, Intel Xeon).", "r²SCAN+rVV10 elastic constants in VASP, 6 runs (101 atoms): 547 to 1,377 s each on 16 vCPUs (AMD EPYC, Intel Xeon).", "HSE06 levels in VASP, 4 runs (101 atoms): 93 to 163 s each on 16 vCPUs (AMD EPYC, Intel Xeon).", "r²SCAN optical spectrum in VASP, 4 runs (101 atoms): 299 to 719 s each on 16 vCPUs (AMD EPYC)."]}